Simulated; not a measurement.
{"formula": "K3HfS3", "space_group": "C2/m", "property": "orbital make-up of the electronic states", "method": {"name": "r²SCAN+rVV10, with Löwdin's projections of the states", "program": "our DFT code", "known_error": "In our tests on 61 crystals, our DFT code and VASP agreed within 0.05 eV on a centre and 1 point on a share nine times in ten, but another choice of orbitals often changes a share by 10 to 60% of itself, and typically moves a centre by 0.1 eV, or by 0.3 for an early metal's d and 0.7 for a metal's p."}, "notes": ["Our DFT code projects the states on free atoms' orbitals, made orthogonal by Löwdin's method, and our own script averages over energy, so counts and shares are approximate.", "A shell's centre is the mean energy of the middle 80% of its filled states, over all its element's atoms, and its marks are the means around their 10% and 90% points. Its count includes its share of the bonds, so a formally empty shell has one too.", "Energies are from the valence-band top, and states are counted down to −17 eV. A shell may have gaps between its marks, so its centre is a mean and needn't be a level. Weight in a distant band can pull a mark far out, and the centre too.", "The shares of the highest filled and the lowest empty state are means over any states that are degenerate with them. Those within 0.3 eV can differ, since a flatter band nearby can outweigh that state.", "These states are calculated without spin–orbit coupling, which would split Hf 5d."], "caution": "Some of these results are doubtful; see the notes after them.", "values": {"filled_shells": {"K 3p": {"electrons_per_atom": 6.0, "centre_eV": -15.9, "lower_mark_eV": -16.2, "upper_mark_eV": -15.6}, "Hf 5d": {"electrons_per_atom": 3.0, "centre_eV": null, "lower_mark_eV": null, "upper_mark_eV": -0.3}, "S 3p": {"electrons_per_atom": 5.0, "centre_eV": -4.26, "lower_mark_eV": -5.3, "upper_mark_eV": -3.5}}, "shares_within_0.3_eV_of_the_valence_band_top_percent": {"Hf 5d": 73, "S 3p": 5, "the rest": 22}, "shares_within_0.3_eV_of_the_conduction_band_bottom_percent": {"Hf 5d": 43, "S 3p": 13, "the rest": 44}, "shares_of_the_highest_filled_state_percent": {"Hf 5d": 78, "S 3p": 6, "the rest": 16}, "shares_of_the_lowest_empty_state_percent": {"Hf 5d": 39, "S 3p": 7, "the rest": 54}}, "structure": {"cell": {"a": 8.639, "b": 12.892, "c": 7.609, "beta": 101.01}, "sites": [["K", "4g", 0, 0.1716, 0], ["K", "4h", 0, 0.2638, 0.5], ["K", "4i", 0.3888, 0, 0.1508], ["Hf", "4i", 0.1742, 0, 0.64], ["S", "4i", 0.097, 0, 0.3078], ["S", "8j", 0.2004, 0.3487, 0.2202]], "relaxed_in": "r²SCAN+rVV10", "starting_structure": "a calculated one from the Alexandria database"}, "ground_state": {"method": "r²SCAN+rVV10", "program": "our DFT code", "energy_above_hull_meV_per_atom": 62, "magnetic_order": "none"}, "notes_on_the_results": {"notes": ["Part of Hf 5d lies far down, among the s bands, which pull its lower mark down to −10.9 eV, and can pull its centre too, which comes out at −4.13 eV, so neither is given as a value.", "The highest energy at which K 3p holds most of the states is −15.55 eV, and the next band begins 0.85 eV above that.", "The rest of the states lies in shells that aren't named, such as most elements' outer s, or in no orbital, as between the atoms. At the conduction-band bottom it is so large that the named shells are a poor description. Most metals' empty p shells aren't projected on, so their neighbours' counts and shares take in part of that weight.", "The remaining notes are on the crystal's structure and ground state.", "At its size, the gap in r²SCAN+rVV10 is typically 20 to 40% too narrow, by our tests, and can be under half the real one."]}, "run_times": {"this_property": ["Our DFT code, r²SCAN+rVV10 single point with density of states (14 atoms, 4×4×4 k-mesh, 8×8×8 k-mesh for the density of states): 26 s on 16 vCPUs (AMD EPYC)."]}}